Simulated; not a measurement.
{"step": "CH3NC(CH3)NCH2* + O* → CH3NC(CH3)NCH* + OH*", "face": "Ru(0001)", "about": "Part of a network of reactions for the thermal atomic layer deposition of Ru on itself. The slab was cut from the crystal at rev-vdW-DF2's lattice (a = 2.711, c = 4.276 Å), and is 6.4 Å thick, with its lowest 50% of atoms held. In rev-vdW-DF2's tests of this slab with Cl, CO and an adatom, a finer k-mesh than the energies' moved an energy of adsorption by up to 0.01 eV (0.5%), a wider cell (where the site was the same) by 0.01 eV (0.6%), and more held layers by 0.07 eV (3.3%), where the percentages are of those energies' mean size.", "method": "Plane-wave PAW DFT in our DFT code. rev-vdW-DF2 made the structures and vibrations, from starts that learned potentials proposed, and r²SCAN+rVV10, optB88-vdW and RPBE are single points on those structures. optB88-vdW is close kin to rev-vdW-DF2, so their agreement shows little, and RPBE has no dispersion, so it binds large fragments too weakly. A star marks what is adsorbed. Each fragment is alone in its cell on a clean face, where a film that grows is crowded and rough. Energies are electronic, with no zero-point energy unless they say so. The slab is Ru64, with its lowest 32 atoms held, in a cell of 1.02 nm² by 25 Å, with a dipole correction. Its k-mesh is 2×2 shifted for structures and 3×3 shifted for energies, which are extrapolated from a Gaussian smearing of 0.2 eV. Each energy had a search for lower electronic states. rev-vdW-DF2's also tested for a magnet, and the other methods have spin only where it found one. Wavenumbers are with the slab held still, so by the reduced mass the stretch of a bond to one of its atoms is too low, by up to about half where that atom is much the lighter. Reactants and products are each at their lowest found, and apart, from runs that aren't among those timed here. Atoms count as bonded within 1.22 times the sum of their covalent radii plus 0.1 Å, and hollows of different stacking aren't told apart.", "search": "The learned potential PET-MAD began 18 scans and 40 guesses with the bonds half made, and refined the lowest, which it also tried at 24 other places. Another learned potential climbed from 32 copies of the lowest tops. DFT tried 2 of the lowest paths, and a lower one may exist. Moves between sites and conformers are taken to be faster than the step. One calculator jumped between all these structures, which is the likely cause of any warning on its trajectory's energy.", "known_errors": ["Against 15 barriers of small molecules on Ru, Rh, Ir and NiAl, derived from measurements (three are those of functionals that match molecular beams, one of them RPBE), the mean absolute error was 0.41 eV (46% of the mean size) in rev-vdW-DF2, 0.50 (55%) in r²SCAN+rVV10, 0.35 (39%) in optB88-vdW and 0.16 (18%) in RPBE. On average rev-vdW-DF2 put the 7 from the gas 0.56 eV (77%) too low, the 5 splittings on the surface 0.29 eV (31%) too low and the 3 recombinations 0.28 eV (22%) too high. In rev-vdW-DF2, 29 differences between them of over 0.2 eV (0.87 on average) were 58% off, and 86% had the right sign. So rev-vdW-DF2 missed our pass mark (0.2 eV and 25%, with differences under 50% off and 85% right in sign). RPBE met it. Trends between faces are barely tested. No measured case had a halogen, a precursor or a large ligand, or was on Mo or a silicide.", "A random 162 steps were searched again on PET-MAD alone, about three times as hard and from another seed. In rev-vdW-DF2 its top was over 0.1 eV lower (about 14% of a typical barrier) in 24, and that much higher in 11. Only 10 of the lower ones were converged saddles that lead to the products, and those were at most 0.5 eV lower.", "As a test of the program alone, VASP made r²SCAN+rVV10 single points on the same structures for 1099 steps of smaller fragments without spin. Its barriers differed from our DFT code's by a mean 0.004 eV (0.6% of their mean size), and by at most 0.03."], "outcome": "The top is a saddle that was converged on DFT's forces, with a negative curvature along its mode. DFT relaxations from its two sides gave the structures before and after it. Those could stop at 0.05 eV/Å, so either may be a shelf and no true minimum.", "top_above_the_reactants_eV": {"rev-vdW-DF2": 1.53, "r²SCAN+rVV10": 1.61, "optB88-vdW": 1.63, "RPBE": 1.56, "range": "0.10 eV, 6% of their mean size (0.10 eV without RPBE)"}, "reaction_energy_eV": {"rev-vdW-DF2": 0.56, "r²SCAN+rVV10": 0.58, "optB88-vdW": 0.62, "RPBE": 0.56, "range": "0.06 eV, 10% of their mean size (0.06 eV without RPBE)", "signs": "agree"}, "rates": {"about": "By transition-state theory, at kT/h over the highest in free energy of the top and the two sides, with no tunnelling, diffusion or count of equivalent paths. Where two fragments meet, a constant is per site, and is to be multiplied by both coverages. The adsorbate's atoms vibrate harmonically on a rigid slab, with imaginary modes and those under 50 cm⁻¹ raised to that, which understates the entropy of what is loosely bound.", "°C": [200, 300, 400], "forward": {"rev-vdW-DF2_zero_point_change_to_the_top_eV": -0.17, "rev-vdW-DF2_prefactor_over_the_top_at_300_°C_per_s": "1.6e+13", "log10_rate_constant_per_s": {"rev-vdW-DF2": [-1.3, 1.3, 3.1], "r²SCAN+rVV10": [-2.1, 0.6, 2.6], "optB88-vdW": [-2.4, 0.4, 2.4], "RPBE": [-1.6, 1.0, 2.9], "range": [1.1, 0.9, 0.7], "range_without_RPBE": [1.1, 0.9, 0.7]}}, "backward": {"rev-vdW-DF2_zero_point_change_to_the_top_eV": -0.13, "rev-vdW-DF2_prefactor_over_the_top_at_300_°C_per_s": "4.0e+12", "log10_rate_constant_per_s": {"rev-vdW-DF2": [3.6, 5.2, 6.3], "r²SCAN+rVV10": [3.0, 4.7, 5.9], "optB88-vdW": [3.3, 4.9, 6.1], "RPBE": [3.3, 4.9, 6.1], "range": [0.6, 0.5, 0.4], "range_without_RPBE": [0.6, 0.5, 0.4]}}}, "in_rev-vdW-DF2": {"apart": {"CH3NC(CH3)NCH2*": "C to 1 Ru; N to 2 Ru; N to 1 Ru", "O*": "O to 3 Ru", "CH3NC(CH3)NCH*": "C to 2 Ru; N to 2 Ru; N to 1 Ru", "OH*": "O to 3 Ru"}, "along_the_path": {"before": {"eV_against_the_top_on_the_structures_mesh": -1.33, "parting_C1–H3_Å": 1.1, "forming_H3–O15_Å": 2.24, "bonded": "C to 1 Ru; N to 2 Ru; N to 1 Ru; O to 3 Ru"}, "top": {"eV_against_the_top_on_the_structures_mesh": 0.0, "parting_C1–H3_Å": 1.51, "forming_H3–O15_Å": 1.27, "bonded": "C to 2 Ru; H to 1 Ru; N to 2 Ru; N to 1 Ru; O to 3 Ru"}, "after": {"eV_against_the_top_on_the_structures_mesh": -0.9, "parting_C1–H3_Å": 4.16, "forming_H3–O15_Å": 0.97, "bonded": "C to 2 Ru; N to 2 Ru; N to 1 Ru; O to 3 Ru"}}, "at_the_top": {"bonds_to_the_slab_Å": {"C1–Ru(s)": [2.13, 2.24], "H3–Ru(s)": [1.91], "N4–Ru(s)": [2.12, 2.18], "N10–Ru(s)": [2.12], "O15–Ru(s)": [2.06, 2.11, 2.2]}, "own_bonds_Å": {"C1–N4": 1.4, "N4–C5": 1.39, "C5–C6": 1.5, "C5–N10": 1.31, "N10–C11": 1.46}, "bader_charge_e": -1.22, "bader_charges_e": {"C1": 0.01, "N4": -1.12, "C5": 0.99, "C6": 0.02, "N10": -1.1, "C11": 0.32, "O15": -0.94}, "work_function_eV": {"clean": 5.3, "with_it": 3.84}, "d_band_centre_of_the_bonded_atoms_when_clean_eV": -1.46, "largest_move_of_a_slab_atom_Å": 0.12, "wavenumbers_cm-1": "1573i 24i 56 87 106 140 197 228 251 280 301 319 341 352 417 517 531 558 642 710 811 952 997 1026 1041 1070 1113 1166 1178 1282 1350 1379 1403 1410 1420 1434 1438 1531 2907 2939 2973 2983 2992 3008 3048", "structure_Å": "C1 0.00 0.00 1.80; H2 0.50 0.49 2.64; H3 0.42 -1.45 1.84; N4 -1.39 0.09 1.73; C5 -2.23 0.68 2.66; C6 -1.88 0.59 4.11; H7 -1.15 -0.20 4.28; H8 -1.45 1.55 4.47; H9 -2.77 0.39 4.72; N10 -3.29 1.28 2.17; C11 -4.25 1.87 3.10; H12 -3.76 2.48 3.87; H13 -4.85 1.07 3.59; H14 -4.94 2.51 2.53; O15 0.63 -2.64 1.42; Ru(s) 0.73 -0.94 0.03; Ru(s) -0.62 1.33 0.10; Ru(s) -2.06 -0.95 0.00; Ru(s) -3.42 1.38 0.07; Ru(s) 2.08 -3.36 0.07; Ru(s) -0.73 -3.37 0.06"}}, "run_times": ["a search for a fragment's poses with the learned potential PET-MAD (78 atoms): 239 s on 16 vCPUs (AMD EPYC).", "a search for a step's saddles with the learned potential PET-MAD (79 atoms): 1,127 s on 16 vCPUs (AMD EPYC).", "rev-vdW-DF2 search for a saddle and its ends in our DFT code, with the learned potential PET-MAD choosing the steps (79 atoms): 577 s on 16 vCPUs (AMD EPYC).", "rev-vdW-DF2 relaxation of a slab in our DFT code (64 atoms): 29 s on 16 vCPUs (AMD EPYC).", "rev-vdW-DF2 single point on a slab in our DFT code, with a search for lower electronic states, 3 runs (64 to 79 atoms): 18 to 319 s each on 16 vCPUs (AMD EPYC).", "r²SCAN+rVV10 single point on a slab in our DFT code, with a search for lower electronic states, 2 runs (64 to 79 atoms): 115 to 143 s each on 16 vCPUs (AMD EPYC).", "optB88-vdW single point on a slab in our DFT code, with a search for lower electronic states, 2 runs (64 to 79 atoms): 35 to 52 s each on 16 vCPUs (AMD EPYC).", "RPBE single point on a slab in our DFT code, with a search for lower electronic states, 2 runs (64 to 79 atoms): 31 to 40 s each on 16 vCPUs (AMD EPYC).", "searches for saddles and their ends with a learned potential, and not DFT (79 atoms): 19 s on one shared H100.", "rev-vdW-DF2 force constants of an adsorbate by finite differences in our DFT code, 3 runs (79 atoms): 397 to 544 s each on 16 vCPUs (AMD EPYC)."]}